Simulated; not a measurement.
{"formula": "YAuSnS3", "space_group": "Pnma", "property": "band gap", "method": {"name": "HSE06, without phonons or spin–orbit coupling, but for the values that name the coupling", "program": "dft", "known_error": "In our tests on 27 semiconductors to which it gave under 1 eV, HSE06 missed the measured gap by 0.2 eV on average."}, "notes": ["HSE06's band edges were sought on its k-mesh, at points where the ground state's bands lie at or near their edges, and where its own levels pointed to a narrower gap. So a place that symmetry doesn't fix is usually taken from those bands, and is only rough.", "The change that spin–orbit coupling makes to the gap is from HSE06 made self-consistent with it.", "Coordinates of k are in the reciprocal axes of the conventional cell."], "values": {"band_gap_eV": 0.87, "gap_type": "indirect", "valence_top_at": "Γ", "conduction_bottom_at": "near k = (0, 0.47, 0)", "least_direct_gap_eV": 1.66, "least_direct_gap_at": "Γ", "band_gap_with_spin_orbit_eV": 0.83, "least_direct_gap_with_spin_orbit_eV": 1.62}, "structure": {"cell": {"a": 9.997, "b": 4.004, "c": 14.444}, "sites": [["Y", "4c", 0.1718, 0.25, 0.0367], ["Au", "4c", 0.1976, 0.25, 0.3521], ["Sn", "4c", 0.0167, 0.25, 0.7068], ["S", "4c", 0.1522, 0.25, 0.5086], ["S", "4c", 0.3033, 0.25, 0.2096], ["S", "4c", 0.4935, 0.25, 0.6088]], "relaxed_in": "r²SCAN", "starting_structure": "a calculated one from the Open Quantum Materials Database"}, "ground_state": {"method": "r²SCAN", "program": "dft", "energy_above_hull_meV_per_atom": 26, "band_gap_eV": 0.59, "band_gap_with_spin_orbit_eV": 0.55, "magnetic_order": "none"}, "run_times": {"this_property": ["HSE06 single point with band energies (24 atoms, 32 k-points, bands at 3 k-points): 46 s on 32 vCPUs (AMD EPYC).", "HSE06 single point with band energies (24 atoms, 8 k-points, bands at 2 k-points): 25 s on 16 vCPUs (AMD EPYC).", "HSE06+SOC single point with band energies (24 atoms, 8 k-points, bands at 2 k-points): 1.7 min on 32 vCPUs (AMD EPYC).", "Together these used 85 vCPU-minutes."]}}